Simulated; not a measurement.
{"formula": "HfGeS4", "space_group": "Cmc2_1", "property": "refractive index and optical absorption", "method": {"name": "r²SCAN+rVV10 by independent particles, moved to HSE06's gap, without excitons, local fields, phonons or spin–orbit coupling", "program": "dft", "known_error": "In our tests on 54 crystals with direct gaps over 1.2 eV, it missed the refractive index measured below the gap by 3% on average, while Abbe numbers were about a quarter too high, and absorption near the edge was often only half the measured."}, "notes": ["Local fields would lower the index and the absorption most for light polarised perpendicular to its layers. In our tests on four layered semiconductors, that index less the one within the layers was 0.2 to 0.6 too high, so a large birefringence may be half the real one, and a small one many times too small or of the wrong sign.", "The onsets share the error of HSE06's gap. In our tests on 150 semiconductors to which it gave 1 to 4 eV, HSE06 missed the measured gap by 0.3 eV on average, and was up to about 1 eV too narrow in ionic ones.", "Coordinates of k are in the reciprocal axes of the conventional cell."], "caution": "Some of these results are doubtful; see the notes after them.", "values": {"refractive_index_at_long_wavelengths": 2.71, "electronic_permittivity": 7.37, "refractive_index_at_589_nm": 3.02, "refractive_index_at_589_nm_by_polarisation": {"along a": 3.02, "along b": 2.85, "along c": 3.2}, "birefringence_at_long_wavelengths": 0.249, "birefringence_at_589_nm": 0.347, "abbe_number": null, "onset_of_direct_absorption_at_1_per_μm_eV": 1.92, "onset_above_band_gap_eV": 0.41, "onset_of_direct_absorption_at_10_per_μm_eV": 3.19, "direct_absorption_at_589_nm_per_μm": 2.0, "efficiency_of_an_ideal_solar_cell_0.5_μm_thick_by_direct_absorption_percent": 19.1}, "structure": {"cell": {"a": 3.568, "b": 14.445, "c": 10.061}, "sites": [["Hf", "4a", 0, 0.1504, 0], ["Ge", "4a", 0, 0.2812, 0.2068], ["S", "4a", 0, 0.1166, 0.7383], ["S", "4a", 0, 0.2305, 0.4258], ["S", "4a", 0, 0.4076, 0.668], ["S", "4a", 0, 0.4793, 0.4879]], "relaxed_in": "r²SCAN+rVV10", "starting_structure": "a calculated one from the Open Quantum Materials Database"}, "ground_state": {"method": "r²SCAN+rVV10", "program": "dft", "energy_above_hull_meV_per_atom": 84, "magnetic_order": "none"}, "notes_on_the_results": {"notes": ["Every transition is moved up by 0.49 eV, which makes the least direct gap 1.62 eV, as in HSE06. The band gap in HSE06 is 1.51 eV, and without phonons nothing is absorbed between the two.", "The transition across r²SCAN+rVV10's least direct gap, at the zone-boundary point k = (0, 1, 0), is forbidden or nearly so: its Kane energy 2|p|²/m is under 0.01 eV. The first transition at that point whose mean Kane energy is 1 eV or more lies 0.77 eV higher.", "Direct absorption that is under 1 per μm, but can still matter in a thick piece, begins at the least direct gap of 1.62 eV.", "Some polarisation reaches 1 per μm at 1.78 eV, and at 2.17 eV all of them do, a spread of 0.39 eV. By axis, it is first reached at 2.17 eV along a, 2.08 eV along b and 1.78 eV along c.", "Up to 9 eV, the mean ε₂, smoothed by 0.1 eV, has peaks of 10 at 4.7 eV and 12 at 7.0 eV.", "Light of 589 nm lies above the direct gap, so the index there is the real part of a complex one, which we haven't tested and which can change fast with the wavelength. The mean index rises by 0.1331 from 656 to 486 nm, for an Abbe number of 15.2, which doesn't count, since the crystal absorbs at or near those wavelengths.", "Sunlight (AM1.5G) offers 28.6 mA/cm² above the band gap of 1.51 eV, of which a film 500 nm thick on a mirror, with no reflection at its front, absorbs 17.3 by direct transitions. With only the radiative loss of a perfect absorber with that gap, a film's efficiency would be 19.1%.", "The remaining notes are on the crystal's structure and ground state.", "At its size, the gap in r²SCAN+rVV10 is typically 20 to 40% too narrow, by our tests, and can be under half the real one."]}, "run_times": {"this_property": ["HSE06 single point with band energies (12 atoms, 81 k-points, bands at 3 k-points): 67 s on 16 vCPUs (AMD EPYC).", "r²SCAN+rVV10 single point with independent-particle optics, 2 runs (12 atoms, 80 k-points): 44 s (1 k-point for the optics, 28 empty bands) and 7.2 min (60 empty bands, k·p interpolation between the k-points) on 4 vCPUs (AMD EPYC).", "Together these used 49 vCPU-minutes."]}}